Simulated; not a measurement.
{"formula": "KZnScTe3", "space_group": "Cmcm", "property": "relaxed structure and formation energy", "method": {"name": "r²SCAN+rVV10", "program": "dft", "known_error": "On compounds with a large volume per atom in our tests, it missed measured formation enthalpies by 0.06 eV per atom and volumes by 1.7% on average. Its competing phases and elements may have used any of our builds. Put on one zero, their energies agreed within 0.13 meV per atom in nine of ten, but about one magnetic run in fifty ended in another state."}, "notes": ["A learned potential took the relaxation's first steps, and DFT finished it. No distortion of lower symmetry was looked for, except any that an order of spins or orbitals brings, so the crystal may be unstable against one.", "The values with spin–orbit coupling rest on a further run, with no atom moved. All the others leave it out.", "The hull is built from a list of measured and predicted phases of these elements, in the same method. Most of those were relaxed by a learned potential and then loosely by DFT, which in a few left the potential's cell as it was.", "In our tests the cohesive energies of 22 transition metals missed by 0.4 eV per atom on average, and a compound carries its elements' errors in proportion.", "A label such as Te1 counts that element's sites, in the structure's order.", "The formation energy is relative to bcc K, hcp Zn, hcp Sc (ferromagnetic in r²SCAN+rVV10, unlike the real metal; the moments lower that metal by about 40 meV per Sc atom) and trigonal Te.", "Our list of phases has no other structure of this formula, so none was compared.", "The gap in r²SCAN+rVV10 is typically 20 to 30% too narrow, by our tests.", "With spin–orbit coupling a gap in r²SCAN+rVV10 is usually too narrow, so it needn't be nearer the real one than the gap without."], "structure": {"cell": {"a": 4.23, "b": 15.397, "c": 11.19}, "sites": [["K", "4c", 0, 0.2468, 0.25], ["Zn", "4c", 0, 0.5366, 0.25], ["Sc", "4a", 0, 0, 0], ["Te", "4c", 0, 0.9303, 0.25], ["Te", "8f", 0, 0.3724, 0.5527]], "relaxed_in": "r²SCAN+rVV10", "before_relaxation": {"source": "a calculated one, made by putting other elements into a structure from the Materials Project or the Crystallography Open Database and relaxing it with the learned potential PET-OMat", "space_group": "Cmcm", "cell": {"a": 4.272, "b": 16.05, "c": 11.276}, "sites": [["K", "4c", 0, 0.2448, 0.25], ["Zn", "4c", 0, 0.5335, 0.25], ["Sc", "4a", 0, 0, 0], ["Te", "4c", 0, 0.9304, 0.25], ["Te", "8f", 0, 0.3777, 0.553]]}}, "values": {"formation_energy_eV_per_atom": -1.161, "energy_above_hull_meV_per_atom": 7, "cohesive_energy_eV_per_atom": 3.55, "band_gap_eV": 1.2, "gap_is_direct": false, "least_direct_gap_eV": 1.23, "density_g_per_cm3": 4.85, "volume_Å3_per_atom": 30.37, "magnetic_order": "none", "formation_energy_with_spin_orbit_eV_per_atom": -1.152, "band_gap_with_spin_orbit_eV": 0.98, "least_direct_gap_with_spin_orbit_eV": 1.0, "dimensions_of_bonding": 3, "is_polar": false, "nearest_neighbours_Å": {"Zn–Te": 2.62, "Sc–Te": 2.95, "K–Te": 3.53}, "neighbours": {"K": "8 Te (2 at 3.53, 4 at 3.57 and 2 at 3.90 Å) and 2 Zn at 3.87 Å", "Zn": "4 Te (2 at 2.62 and 2 at 2.67 Å) [ZnTe₄ tetrahedron, angles 105 to 115°]", "Sc": "6 Te (4 at 2.95 and 2 at 3.00 Å) [ScTe₆ octahedron]", "Te1": "2 Zn at 2.67 Å (105° apart), 2 Sc at 3.00 Å and 2 K at 3.53 Å", "Te2": "1 Zn at 2.62 Å, 2 Sc at 2.95 Å and 3 K (2 at 3.57 and 1 at 3.90 Å)"}, "shortest_distances_of_other_pairs_Å": {"Zn–Sc": 3.55}, "lowest_mixture_of_other_formulas": [{"formula": "KScTe2", "space_group": "R-3m", "share_of_atoms": 0.667, "formation_energy_eV_per_atom": -1.485, "structure_is_by_analogy": true}, {"formula": "ZnTe", "space_group": "F-43m", "share_of_atoms": 0.333, "formation_energy_eV_per_atom": -0.534, "structure_is_from": "the Materials Project"}], "energy_above_that_mixture_meV_per_atom": 7}, "notes_on_the_results": {"notes": ["Through its 4 Te, Zn shares edges with 4 Sc, and corners with 2 Zn (Zn–Te–Zn 105°). Through its 6 Te, Sc shares edges with 4 Zn and 2 Sc, and corners with 2 Sc (Sc–Te–Sc 138°). That count leaves out K.", "No moments survive from a start with parallel spins.", "The band gap is indirect, from Γ to the zone-boundary point k = (0, 1, 0). The least direct gap lies at Γ. Here k is in the reciprocal axes of the conventional cell."]}, "run_times": {"relaxation_and_ground_state": ["The learned potential PET-MAD, first guess at the structure, which DFT may not use (12 atoms): 13 s on 4 vCPUs (AMD EPYC).", "r²SCAN+rVV10 single point (12 atoms, 24 k-points, spin-polarised): 3 s on one H100 GPU.", "r²SCAN+rVV10 single point, 2 runs (12 atoms): 25 s (120 k-points) and 26 s (20 k-points) on 4 vCPUs (Intel Xeon).", "r²SCAN+rVV10 relaxation (12 atoms, 24 k-points, 6 steps): 23 s on 4 vCPUs (AMD EPYC).", "r²SCAN+rVV10 single point with band energies, 2 runs (12 atoms, 24 k-points): 19 s (bands at 52 k-points) and 38 s (bands at 8 k-points) on 4 vCPUs (AMD EPYC).", "r²SCAN+rVV10+SOC single point with band energies (12 atoms, 20 k-points, bands at 8 k-points): 1.8 min on 4 vCPUs (Intel Xeon).", "r²SCAN+rVV10+SOC single point with band energies (12 atoms, 20 k-points, with a search for the band edges over many further k-points): 18 s on 16 vCPUs (Intel Xeon).", "Together these used 21 vCPU-minutes and 3 s of an H100."]}}